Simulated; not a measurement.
{"material": "amorphous As₄₅Te₅₅", "family": "infrared chalcogenide glasses", "design": {"base": "Te", "second": "As", "second_percent": 45, "third": null, "third_percent": 0, "fourth": null, "fourth_percent": 0}, "nominal_atomic_percent": {"As": 45.0, "Te": 55.0}, "method": "One cell of this glass. A learned potential (a NEP) made a melt of about 100 atoms at 1400 K. The DFT code then cooled it on r²SCAN+rVV10's own forces, from 1200 to 300 K at 14 K/ps under 0.3 GPa, at Γ, with large-core PAW datasets, a cutoff of 300 eV, a smearing of 0.15 eV, steps of 12 fs and a loose convergence of the electrons. It then relaxed the atoms and the volume at 0 K, with its usual datasets. One cell's values scatter about the glass's. The load was chosen to bring six trial glasses near their measured densities when a learned potential cooled them. So fast a quench leaves more disorder than a real glass has, and the composition may really crystallise or unmix. The DFT code calculated the cells in r²SCAN+rVV10 at Γ, without spin. A cell counts as relaxed if no force is over 0.15 eV/Å. A learned potential proposes how the ions follow a strain or a field, and directions in which it slides are pinned. That can leave one cell's modulus a fifth too high. The moduli are Voigt's averages, an upper bound. Neighbours are counted within 0.4 Å of the sum of their covalent radii but not across four-membered rings, and their means are over the atoms. The mean bond length averages each kind of bond's median. The formation energy is from the elements' crystals, in the same build and at the same cutoff but on their own k-meshes, with no correction. The electrons' responses are plain r²SCAN's. ε∞ and the Born charges are by perturbation theory, on a shifted 2×2×2 mesh. The spectrum is the DFT code's, of independent electrons on a 2×2×2 mesh, with the empty bands raised by HSE06's shift. Tauc's line is fitted where α is 100,000 to 400,000 per cm. The index is at 1550 nm, from that spectrum alone. The index leaves out the defects' absorption, below the Tauc gap or under 0.25 eV in r²SCAN. From that cut up to the foot of the range of Tauc's fit, or to 0.2 eV above the cut if that is higher, ε₂ is capped by a curve of Tauc's form, (1 − cut/E)², which is scaled to meet the spectrum there, so that ε₂ falls to zero with no step. That shape is a choice. The cut, and the share of ε₂ that the cap keeps, are the whole glass's. A nearly gapless cell's index can be a fifth from the others'. In plain r²SCAN this cell's gap is 0.74 eV at Γ, but 0.56 eV on the spectrum's mesh, so a gap at Γ overstates its band gap.", "check_against_measurements": "None of these values has been checked against measurements.", "atoms_in_the_cell": {"As": 44, "Te": 54}, "density_g_per_cm3": 5.297, "youngs_modulus_gpa": null, "mean_coordination": 2.49, "mean_bond_length_angstrom": 2.637, "formation_energy_ev_per_atom": 0.111, "static_dielectric_constant": 21.938, "refractive_index": 4.045, "tauc_gap_ev": 0.891, "bulk_modulus_gpa": null, "shear_modulus_gpa": null, "electronic_dielectric_constant": 14.898, "hse06_gap_between_levels_at_gamma_ev": 1.066, "failures": [], "structure_relaxed_by_dft": {"cubic_cell_side_angstrom": 14.726, "positions_angstrom": {"As": [[8.831, 3.911, 1.955], [5.402, 6.432, 10.161], [10.025, 4.272, 4.113], [12.991, 9.89, 13.402], [0.686, 9.934, 12.948], [10.635, 2.185, 12.872], [0.698, 7.413, 12.958], [4.536, 4.125, 10.405], [9.218, 2.286, 5.37], [12.51, 5.131, 6.707], [12.39, 8.836, 11.255], [1.546, 6.961, 3.036], [12.638, 13.112, 12.576], [1.857, 5.961, 8.73], [2.857, 3.106, 3.765], [13.65, 6.701, 11.356], [4.144, 3.052, 1.57], [13.118, 7.422, 7.495], [3.17, 7.493, 10.218], [4.829, 13.293, 3.982], [9.432, 11.723, 12.637], [2.804, 0.979, 12.006], [3.858, 9.442, 4.254], [8.056, 13.489, 11.632], [9.286, 0.449, 3.673], [14.601, 13.138, 11.075], [8.231, 11.548, 6.002], [12.257, 14.199, 2.249], [11.454, 1.869, 6.345], [0.204, 7.423, 5.092], [9.362, 10.054, 10.829], [4.986, 0.06, 11.241], [8.004, 11.148, 14.614], [6.479, 1.543, 12.547], [6.051, 0.401, 5.22], [14.707, 13.556, 4.76], [0.03, 7.555, 9.336], [12.243, 0.723, 11.662], [6.568, 6.022, 4.447], [10.197, 8.126, 12.167], [10.753, 1.393, 1.883], [4.182, 10.476, 2.005], [0.433, 10.726, 10.606], [8.896, 6.134, 5.332]], "Te": [[2.423, 4.568, 0.226], [4.599, 2.516, 5.783], [3.174, 0.722, 0.699], [7.122, 9.232, 6.772], [11.85, 12.137, 10.015], [10.308, 5.484, 0.349], [7.772, 2.518, 10.45], [7.439, 8.641, 14.218], [5.444, 5.945, 7.551], [5.378, 12.787, 12.961], [2.079, 12.054, 1.935], [9.668, 6.448, 10.223], [3.275, 5.597, 4.485], [5.847, 14.192, 0.652], [1.972, 13.33, 12.741], [9.428, 0.503, 14.561], [10.117, 8.918, 3.102], [2.14, 1.353, 9.4], [10.95, 2.901, 8.749], [7.194, 0.86, 8.326], [0.423, 1.958, 14.6], [10.388, 14.488, 10.009], [11.048, 14.011, 6.412], [7.112, 12.53, 9.367], [0.064, 10.217, 2.107], [7.223, 12.11, 3.625], [4.049, 11.536, 5.818], [1.903, 4.345, 10.809], [12.829, 6.064, 4.252], [14.682, 3.694, 6.919], [10.592, 10.735, 5.106], [6.85, 9.717, 10.184], [10.646, 7.997, 8.144], [14.27, 9.953, 4.808], [13.483, 7.665, 0.022], [3.456, 8.259, 0.802], [12.333, 3.564, 14.35], [13.972, 14.162, 0.217], [0.311, 4.833, 2.086], [2.99, 11.363, 10.408], [4.913, 8.859, 13.219], [13.594, 13.305, 7.167], [5.158, 3.825, 12.948], [10.394, 10.486, 0.862], [6.896, 5.655, 1.841], [7.98, 4.777, 7.434], [6.469, 8.682, 4.053], [13.677, 2.352, 9.255], [2.054, 0.271, 5.503], [6.935, 1.445, 2.956], [2.468, 13.632, 7.928], [3.437, 9.358, 8.432], [13.702, 0.998, 3.745], [7.929, 4.837, 13.438]]}}, "notes_on_the_results": {"why_null": "Values of youngs_modulus_gpa, bulk_modulus_gpa and shear_modulus_gpa that aren't known to be sound are left out."}, "run_times": ["melt and quench on a learned NEP in LAMMPS, and an anneal on PET-MAD-S 1.6, of which only 4 hot melts are used here, 6 runs (98 to 102 atoms): 725 to 747 s each on 4 vCPUs (Intel Xeon).", "r²SCAN+rVV10 dynamics in the DFT code, for one of a quench's four stages, 16 runs (98 to 102 atoms): 152 to 205 s each on one H100.", "r²SCAN+rVV10 relaxation, 4 runs (98 to 102 atoms): 85 to 304 s each on 8 vCPUs (AMD EPYC, Intel Xeon).", "r²SCAN optical spectrum and HSE06 levels in the DFT code, 4 runs (98 to 102 atoms): 131 to 187 s each on 16 vCPUs (AMD EPYC).", "r²SCAN+rVV10 elastic constants in the DFT code, with the ions' moves proposed by the learned potential PET-MAD-S 1.6, 4 runs (98 to 102 atoms): 182 to 337 s each on 16 vCPUs (AMD EPYC, Intel Xeon).", "r²SCAN response to a field in the DFT code, 3 runs (98 to 102 atoms): 24 to 36 s each on one H100.", "r²SCAN+rVV10 force constants in the DFT code, along moves proposed by the learned potential PET-MAD-S 1.6, 3 runs (98 to 102 atoms): 164 to 203 s each on 16 vCPUs (AMD EPYC, Intel Xeon)."]}